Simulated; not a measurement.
{"formula": "HfTiO4", "space_group": "P-1", "property": "point defect", "of": {"defect": "interstitial H"}, "method": {"name": "DD-RSH-CAM supercell at one k-point, with the atoms relaxed from where r²SCAN left them after a search in PBEsol, and corrected for its size", "program": "Our DFT code for the hybrid's energies, with VASP 6.6.1 for the search and the defect's orbitals, our DFT code for the band gap and the permittivities, and pydefect 0.10.1 for the correction", "known_error": "This sort of defect wasn't checked systematically, but donors' levels deeper than 0.1 eV were 0.4 eV from measured ones on average, and anion vacancies' 0.2 eV; those tests had no relaxation in the hybrid. Those checks against measurement, and any on this hybrid's levels in the notes, took its energies from VASP, and weren't repeated with our DFT code's, which are used here."}, "notes": ["Charges from +1 to −3 were calculated, in a supercell of 96 atoms whose images lie 10.7 Å apart. There, at one mean-value k-point, away from Γ, VASP relaxed 38 defect structures with PBEsol, and then, with r²SCAN, the best at each charge that the defect held. A relaxation stops, often at its first step in the second functional, once it is predicted to gain under 4 meV more in the first or 8 meV in the second, and that gain is counted. One that runs out of steps may have up to 50 meV left. The size correction (after Kumagai and Oba) uses a static permittivity of 18 to 30 by axis.", "The study in r²SCAN has these doubts. A charge more negative than −1 would be unusual for this defect, and isn't counted. Its last electrons may be trapped on the host's atoms beside it. Whether a charge more negative than 0 is stable isn't known, since that turns on an energy that this method can't give. The hybrid started only from its structures, so a level beside a charge of −2 isn't settled here either.", "Only its likeliest places were calculated, so a lower one may have been missed. Only the nearest neighbours are listed, so longer bonds may be left out.", "The remaining notes are on the crystal's structure and ground state.", "In a wide-gap oxide of Ti, V, Nb, Ta, Mo or W, the gap in r²SCAN is typically 0 to 15% below the measured edge of absorption, by our tests."], "caution": "Some of these results are doubtful; see the notes after them.", "values": {"host_band_gap_eV": 6.14, "stable_charges": [1, 0], "further_charges_may_be_stable": true, "transition_levels": [{"charges": "+1/0", "above_valence_band_eV": 4.33, "below_conduction_band_eV": 1.81}], "capture_of_a_carrier": {"charge_before": 0, "captures": "hole", "zero_phonon_line_eV": 4.33, "relaxation_energy_eV": 1.05, "mean_phonon_energy_meV": 83, "huang_rhys_factor": 12.7, "classical_barrier_to_nonradiative_capture_eV": 2.55, "emission_peak_if_radiative_eV": 3.27, "emission_width_at_300_K_eV": 0.72}}, "structure": {"cell": {"a": 4.88, "b": 5.021, "c": 5.354, "alpha": 94.65, "beta": 92.22, "gamma": 94.22}, "sites": [["Hf", "2i", 0.0248, 0.2801, 0.2184], ["Ti", "2i", 0.473, 0.2427, 0.6911], ["O", "2i", 0.218, 0.0831, 0.8826], ["O", "2i", 0.2474, 0.5915, 0.0779], ["O", "2i", 0.2557, 0.524, 0.5628], ["O", "2i", 0.291, 0.0434, 0.3849]], "relaxed_in": "r²SCAN", "starting_structure": "an ordered model of a disordered alloy, made by putting other elements into a structure from the Materials Project or the Crystallography Open Database and relaxing it with the learned potential PET-OMat"}, "ground_state": {"method": "r²SCAN", "program": "our DFT code", "energy_above_hull_meV_per_atom": 16, "magnetic_order": "none"}, "notes_on_the_results": {"notes": ["VASP then relaxed the perfect cell and five of the defect's structures in DD-RSH-CAM, on the same lattice. The perfect cell's atoms moved by up to 0.04 Å, which gained 0.47 eV, and the defect's structures were given the same moves beforehand. The valence-band top is the perfect cell's highest level, moved by r²SCAN's step from its k-point to the true top. The gap of 6.14 eV is DD-RSH-CAM's by our DFT code on r²SCAN's structure, plus the 0.15 eV by which relaxing widened it at the cell's k-point. These values leave out spin–orbit coupling, which hardly changes the ground state's gap. DD-RSH-CAM's share of exact exchange falls from 100% at short range to 19% at long range, which is the inverse of the crystal's electronic permittivity, and is half way between at 0.3 Å. Where a band edge is made of d levels whose shell isn't full, DD-RSH-CAM's gap can be far too wide: by 1 to 3 eV in the monoxides from MnO to NiO (Liu et al., 2020, J. Phys.: Condens. Matter 32, 015502). In our tests it is 0.7 eV too wide in TiO₂, whose shell is empty, and in LiCoO₂, whose cobalt has no moment, it is 6.5 eV where HSE06 gives 4.2. Our DFT code then relaxed each of VASP's DD-RSH-CAM supercells further, with its own PAW files, starting from VASP's spins, and sought no other spin. The hybrid's structures, energies and forces, the potentials for its size corrections and the perfect cell's moves, gain and levels are all our DFT code's. VASP's runs give only the shapes and heights of the defect's orbitals, which decide whether a state counts, and the atoms' shares of the spin.", "At a charge of −1 it was run only without spin, between two states that have spin. So a lower state there may have been missed, and the level that skips it isn't settled.", "With r²SCAN, VASP also ran the states that are stable or nearly so in a larger supercell, of 192 atoms whose images lie 13.5 Å apart, but at a charge of −3, a filled level lies too near an empty one there to be sure that it holds its electrons. So they all keep the first cell's energies, of which that state's is less sure than usual.", "As the Fermi level rises through the gap, the defect's charge seems to go from +1 to 0, then −2, then −3. (+1/0) lies 4.33 eV above the valence-band top and 1.81 eV below the conduction-band bottom. (0/−2) isn't settled, and came out 5.29 eV above the valence-band top and 0.85 eV below the conduction-band bottom. It takes more than one electron at once (negative U), and there the charge −1 lies 0.60 eV higher. (−2/−3) isn't settled, and came out 6.01 eV above the valence-band top and 0.12 eV below the conduction-band bottom.", "Counting from the valence-band top, the study from r²SCAN's energies, in HSE06's gap of 4.9 eV, has (+1/0) at 4.04 eV; (0/−2) at 4.31 eV; (−2/−3) at 4.64 eV. That puts (+1/0) 0.87 eV, (0/−2) 0.61 eV and (−2/−3) 0.28 eV below HSE06's conduction-band bottom. Not all of that study's levels are settled.", "At a charge of +1, it has 1 O at 0.96 Å. At a charge of 0, with one unpaired electron and 97% of the atoms' spin on one Ti, it has 1 O at 0.96 Å. At a charge of −2, with one unpaired electron and 95% of the atoms' spin on one Ti, it has 1 Ti at 1.89 Å, 1 Hf at 2.02 Å and 3 O at 2.05 to 2.26 Å, and one O atom has moved 0.8 Å away from it. At a charge of −3, it has 1 Ti at 1.85 Å, 1 Hf at 1.96 Å and 2 O at 2.08 to 2.15 Å, and one O atom has moved 0.8 Å away from it.", "At a charge of −1 it can rearrange, but the best such structure that was found misses being stable by 0.60 eV where it comes nearest: it has 1 Ti at 1.72 Å, 1 Hf at 1.94 Å and 2 O at 2.01 Å.", "At a charge of 0 the defect can capture a hole from the valence-band top, which frees 4.33 eV. The atoms then move, and give 1.05 eV to phonons, so the emission peaks at 3.27 eV. Of that relaxation, 0.28 eV is the correction for the cell's size, mostly for the ions' polarisation beyond it. The motion and its forces are only those within the cell. By the forces that set off that motion, the phonons' mean energy is 83 meV, and so the Huang–Rhys factor is 13. That makes the band 0.69 eV wide at half its height in the cold, and 0.72 eV at 300 K. The two states' parabolas cross 2.6 eV up, which is the classical barrier to capture without light. Any error in DD-RSH-CAM's gap passes into these energies. Stiff modes rule the phonons' mean energy, so the Huang–Rhys factor is a lower bound. This hybrid's light wasn't checked against measurement.", "That near the conduction-band bottom, and at so high a charge, (−2/−3) may not lie in the gap at all, given the error of the correction for the cell's size."]}, "run_times": {"this_property": ["Our DFT code, r²SCAN DFPT permittivity and Born charges with their ground state (12 atoms, 80 k-points, further k-points of its own for the field's response): 7 s on 16 vCPUs (AMD EPYC).", "Our DFT code, RPA@r²SCAN dielectric matrix at one q-point with its ground state (12 atoms, 6 k-points, 1,169 empty bands, 150 eV screening cutoff): 23 s on 16 vCPUs (AMD EPYC).", "Our DFT code, DD-RSH-CAM single point (12 atoms, 48 k-points): 46 s on 16 vCPUs (AMD EPYC).", "Our DFT code, DD-RSH-CAM's screened stand-in single point with band energies (12 atoms, 48 k-points, bands at 8 k-points): 97 s on 16 vCPUs (AMD EPYC).", "Our DFT code, r²SCAN single point (12 atoms, 80 k-points): 9 s on 4 vCPUs (Intel Xeon 6975P-C).", "Our DFT code, HSE06 single point with band energies (12 atoms, 48 k-points, bands at 8 k-points): 93 s on 16 vCPUs (AMD EPYC).", "Our DFT code, r²SCAN single point with band energies (12 atoms, 160 k-points, bands at 4 k-points): 17 s on 4 vCPUs (Intel Xeon 6975P-C).", "Our DFT code, r²SCAN DFPT Γ-point phonons, permittivity and Born charges with their ground state (12 atoms, 80 k-points, further k-points of its own for the field's response): 1.7 min on 4 vCPUs (Intel Xeon Platinum 8488C).", "pydefect, finite-size charge corrections, 49 runs: 2 to 3 s each on 4 vCPUs, summing to 1.7 min.", "pydefect, finite-size charge corrections, 5 runs: 2 to 4 s each on 16 vCPUs (AMD EPYC), summing to 14 s.", "Our DFT code, DD-RSH-CAM single point of a supercell, 2 runs (1 k-point): 2.2 min (96 atoms) and 4.5 min (97 atoms) on 16 vCPUs (Intel Xeon).", "Our DFT code, DD-RSH-CAM further relaxation of a supercell's atoms, 6 runs (1 k-point): from 6.2 min (97 atoms, 3 steps) to 26 min (97 atoms, spin-polarised, 4 steps) on 16 vCPUs (Intel Xeon), summing to 82 min.", "Its runs, timed or not, include those on the perfect crystal, and the semilocal search for the defect's structures."]}}